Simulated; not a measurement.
{"formula": "NpHAt2", "space_group": "R3m", "property": "altermagnetism and spin splitting", "method": {"name": "r²SCAN+rVV10", "program": "dft", "known_error": "Its classing of a given order agreed with a second analysis for all 137 antiferromagnets in our tests, so it is as sure as the calculated order and structure."}, "notes": ["These values belong to the calculated collinear order, which may well not be the real one, and another order would have others.", "The values leave out spin–orbit coupling.", "The remaining notes are on the crystal's structure and ground state.", "Nearly all the compounds of At from which the hull is built are copies of like elements' compounds, so a missing competing phase is likelier than usual.", "Spin–orbit coupling, left out unless a result names it, is strong in At. In our r²SCAN tests it raised four astatides' formation energies by 0.2 eV per At atom, lowered KAtF₄'s by as much, and narrowed the astatides' gaps by up to 0.9 eV.", "A partly filled 5f shell has several states in r²SCAN, and a calculation can end in one that is up to 0.1 eV per atom above the lowest, with another gap and another ranking of the magnetic orders.", "The moments on neptunium are the spins alone, without the orbital moment, which opposes the spin and is usually as large or larger. The real moments on neptunium, and their order, may be quite different, or they may vanish.", "r²SCAN puts the filled 5f levels of neptunium too high and the empty ones too low, so the real gap may be much wider than r²SCAN's.", "With spin–orbit coupling a gap in r²SCAN+rVV10 is usually too narrow, so it needn't be nearer the real one than the gap without.", "r²SCAN+rVV10 can choose the wrong magnetic order, or give one to a crystal that really has none."], "caution": "The crystal's structure or ground state is in some doubt; see the notes after the results.", "values": {"is_altermagnet": false, "largest_spin_moment_within_a_sphere_μB": 3.45}, "structure": {"cell": {"a": 4.15, "c": 24.022}, "sites": [["Np", "3a", 0, 0, 0], ["H", "3a", 0, 0, 0.3321], ["At", "3a", 0, 0, 0.5726], ["At", "3a", 0, 0, 0.7608]], "relaxed_in": "r²SCAN+rVV10", "starting_structure": "a guess, made by putting other elements into another crystal's structure, with its cell estimated from like compounds, by learned potentials and a fit to DFT's volumes"}, "ground_state": {"method": "r²SCAN+rVV10", "program": "dft", "energy_above_hull_meV_per_atom": 0, "magnetic_order": "antiferromagnetic", "kind_of_order_is_decided_in_this_method": false}, "notes_on_the_results": {"notes": ["In the calculated order, spins are opposed in 2/3 of the Np–Np pairs at 4.15 Å. The real crystal's pattern can be another.", "It isn't an altermagnet, since a translation takes one spin's atoms to the other's, which makes the two spins' bands the same at every k-point. None of the orders that were searched is one.", "The remaining notes are on the crystal's structure and ground state.", "The crystal's relaxation began in space group Cm with 4 atoms in the primitive cell, and ended within 0.03 Å of the higher symmetry of space group R3m.", "The ground state's band edges weren't searched for again with spin–orbit coupling, so its gap with that may be too wide.", "Its orders lie further apart than couplings of spins could put them, mostly by their fillings of the 5f orbitals, so the order is in doubt."]}}